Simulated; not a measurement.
{"formula": "PrNi2Sn2", "space_group": "I4/mmm", "property": "Bader charges", "method": {"name": "r²SCAN, with Bader's analysis of the density", "program": "our DFT code", "known_error": "In our tests on ten compounds of lanthanides with 4f in the core, our DFT code's charge on the lanthanide was 0.03 to 0.08 e higher than VASP's, and no other element's differed by more."}, "notes": ["A Bader charge is not an oxidation state: in a salt it's usually smaller, and in an alloy it also counts how the atoms share the space.", "Our own script averages the atoms' charges, and gives any maximum of the density on a bond between two like atoms of a non-metal or metalloid to those atoms.", "Electrons between the atoms, as in an electride, count as an atom's unless the density has a maximum there.", "The values leave out spin–orbit coupling.", "The remaining notes are on the crystal's structure and ground state.", "A real form can lie above another if it is made at high pressure or temperature. DFT can also misrank two forms, as r²SCAN puts rutile above anatase, and hcp Co above bcc.", "Pr is calculated as trivalent, with its 4f electrons held in the core, so their moment and levels are left out. Its PAW file is pslibrary's, regenerated with an added f projector that was set by agreement with VASP.", "The ground state's values with spin–orbit coupling are our DFT code's without it, plus the changes that VASP finds in r²SCAN, since our DFT code can't add it with our PAW files that hold 4f electrons in the core."], "caution": "The crystal's structure or ground state is in some doubt; see the notes after the results.", "structure": {"cell": {"a": 4.427, "c": 10.414}, "sites": [["Pr", "2a", 0, 0, 0], ["Ni", "4d", 0, 0.5, 0.25], ["Sn", "4e", 0, 0, 0.3616]], "relaxed_in": "r²SCAN", "starting_structure": "a calculated one from the Materials Project"}, "values": {"mean_charges_e": {"Pr": 1.56, "Ni": -0.49, "Sn": -0.29}, "mean_basin_volumes_Å3": {"Pr": 22.0, "Ni": 16.2, "Sn": 23.8}}, "ground_state": {"method": "r²SCAN", "program": "our DFT code", "energy_above_hull_meV_per_atom": 45, "magnetic_order_without_4f_moments": "none"}, "notes_on_the_results": {"notes": ["The remaining notes are on the crystal's structure and ground state.", "The crystal lies 45 meV per atom above another structure of this formula, one built by analogy with a form of NdNi₂Sn₂, in space group P4/nmm."]}, "run_times": {"this_property": ["Our DFT code, r²SCAN single point with Bader charges (5 atoms, 864 k-points): 20 s on 4 vCPUs (AMD EPYC)."]}}